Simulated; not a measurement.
{"series": "Core levels of the products of the adsorption of SiH2I2 on the Cl-ended (100) faces of Si and Ge", "what_changes": "the share of Ge", "about": "These values are gathered from the members' own records, and the series may have further members that aren't given here. A pair of members is compared in the methods that have both. The methods disagree on it if two put it in opposite orders, each by more than any stated margin, and it's otherwise too close to tell if one is within that margin. Signs are counted likewise. A percentage is null where the mean size is within the margin. Agreement between methods doesn't show that they're right.", "quantities": [{"quantity": "Si 2p3/2 binding energy from the clean face's vacuum level, in eV", "methods_and_checks": ["Plane-wave PAW DFT in VASP 6.6.1, as the difference of total energies with and without a core hole, corrected on a surface for the hole's periodic images. Each functional takes the same structure, which r²SCAN+rVV10 in our DFT code relaxed, mostly from a learned potential's proposal. Each element's binding energies are tied to one measured line, so the functionals' agreement on their size shows little, and it's their changes between members that test them. The runs have a frozen core, and on our test molecules r²SCAN's 2p shifts of Al, Si, P and S were on average 6 to 7% larger than all-electron PySCF's, by up to 0.6 eV, and some metals' were off by as large a share or more. A small shift whose initial- and final-state parts nearly cancel can be off by a larger one. A member with unlike atoms of an element gives the sort that its note names. Unless the quantity names an element, that atom can be of another element from one member to the next, as the one that binds comes first. Outside metals each face has its own zero, its vacuum level, so a change of binding energy between faces includes that of their potentials, and spectra wouldn't show it as it stands. Members can differ in their site and coverage, and their own records have the known errors."], "members": [{"member": "Si(100)-(2×1), with one Cl on each dimer atom", "note": "2p3/2 of Si in H2ISi, bonded to 2 H and I, and to Cl of the surface; its sort is unchecked against measurements", "r²SCAN": 107.57, "HSE06": 107.62, "PBEsol": 107.46}, {"member": "Si₀.₅Ge₀.₅(100)-(2×1), with one Cl on each dimer atom", "note": "2p3/2 of Si in H2ISi, bonded to 2 H and I, and to Cl of the surface; its sort is unchecked against measurements", "r²SCAN": 107.29, "HSE06": 107.34, "PBEsol": 107.17}], "agreement": {"margin": 0.1, "all methods": {"on_each_member's_sign": {"agree": 2, "disagree": 0}, "on_each_pair's_order": {"agree": 1, "disagree": 0}}, "HSE06 against r²SCAN": {"on_each_member's_sign": {"agree": 2, "disagree": 0}, "on_each_pair's_order": {"agree": 1, "disagree": 0}, "mean_difference": 0.05, "mean_absolute_difference_as_percent_of_the_mean_size": 0.0, "mean_absolute_difference_in_changes_between_members_as_percent_of_their_mean_size": 0.0}, "PBEsol against r²SCAN": {"on_each_member's_sign": {"agree": 2, "disagree": 0}, "on_each_pair's_order": {"agree": 1, "disagree": 0}, "mean_difference": -0.115, "mean_absolute_difference_as_percent_of_the_mean_size": 0.1, "mean_absolute_difference_in_changes_between_members_as_percent_of_their_mean_size": 3.6}}}, {"quantity": "shift from free SiH2I2's Si bonded to 2 H and 2 I, in eV", "methods_and_checks": ["Plane-wave PAW DFT in VASP 6.6.1, as the difference of total energies with and without a core hole, corrected on a surface for the hole's periodic images. Each functional takes the same structure, which r²SCAN+rVV10 in our DFT code relaxed, mostly from a learned potential's proposal. Each element's binding energies are tied to one measured line, so the functionals' agreement on their size shows little, and it's their changes between members that test them. The runs have a frozen core, and on our test molecules r²SCAN's 2p shifts of Al, Si, P and S were on average 6 to 7% larger than all-electron PySCF's, by up to 0.6 eV, and some metals' were off by as large a share or more. A small shift whose initial- and final-state parts nearly cancel can be off by a larger one. A member with unlike atoms of an element gives the sort that its note names. Unless the quantity names an element, that atom can be of another element from one member to the next, as the one that binds comes first. Outside metals each face has its own zero, its vacuum level, so a change of binding energy between faces includes that of their potentials, and spectra wouldn't show it as it stands. Members can differ in their site and coverage, and their own records have the known errors."], "members": [{"member": "Si(100)-(2×1), with one Cl on each dimer atom", "note": "2p3/2 of Si in H2ISi, bonded to 2 H and I, and to Cl of the surface; counted from free SiH2I2's Si bonded to 2 H and 2 I; its sort is unchecked against measurements", "r²SCAN": -0.45, "HSE06": -0.45, "PBEsol": -0.51}, {"member": "Si₀.₅Ge₀.₅(100)-(2×1), with one Cl on each dimer atom", "note": "2p3/2 of Si in H2ISi, bonded to 2 H and I, and to Cl of the surface; counted from free SiH2I2's Si bonded to 2 H and 2 I; its sort is unchecked against measurements", "r²SCAN": -0.74, "HSE06": -0.73, "PBEsol": -0.8}], "agreement": {"margin": 0.1, "all methods": {"on_each_member's_sign": {"agree": 2, "disagree": 0}, "on_each_pair's_order": {"agree": 1, "disagree": 0}}, "HSE06 against r²SCAN": {"on_each_member's_sign": {"agree": 2, "disagree": 0}, "on_each_pair's_order": {"agree": 1, "disagree": 0}, "mean_difference": 0.005, "mean_absolute_difference_as_percent_of_the_mean_size": 0.8, "mean_absolute_difference_in_changes_between_members_as_percent_of_their_mean_size": 3.4}, "PBEsol against r²SCAN": {"on_each_member's_sign": {"agree": 2, "disagree": 0}, "on_each_pair's_order": {"agree": 1, "disagree": 0}, "mean_difference": -0.06, "mean_absolute_difference_as_percent_of_the_mean_size": 10.1, "mean_absolute_difference_in_changes_between_members_as_percent_of_their_mean_size": 0.0}}}, {"quantity": "I 3d5/2 binding energy from the clean face's vacuum level, in eV", "methods_and_checks": ["Plane-wave PAW DFT in VASP 6.6.1, as the difference of total energies with and without a core hole, corrected on a surface for the hole's periodic images. Each functional takes the same structure, which r²SCAN+rVV10 in our DFT code relaxed, mostly from a learned potential's proposal. Each element's binding energies are tied to one measured line, so the functionals' agreement on their size shows little, and it's their changes between members that test them. The runs have a frozen core, and on our test molecules r²SCAN's 2p shifts of Al, Si, P and S were on average 6 to 7% larger than all-electron PySCF's, by up to 0.6 eV, and some metals' were off by as large a share or more. A small shift whose initial- and final-state parts nearly cancel can be off by a larger one. A member with unlike atoms of an element gives the sort that its note names. Unless the quantity names an element, that atom can be of another element from one member to the next, as the one that binds comes first. Outside metals each face has its own zero, its vacuum level, so a change of binding energy between faces includes that of their potentials, and spectra wouldn't show it as it stands. Members can differ in their site and coverage, and their own records have the known errors."], "members": [{"member": "Si(100)-(2×1), with one Cl on each dimer atom", "note": "3d5/2 of I, bonded to Si of the surface; its sort is unchecked against measurements", "r²SCAN": 625.0, "HSE06": 625.02, "PBEsol": 624.95}, {"member": "Si₀.₅Ge₀.₅(100)-(2×1), with one Cl on each dimer atom", "note": "3d5/2 of I, bonded to Ge of the surface; its sort is unchecked against measurements", "r²SCAN": 624.96, "HSE06": 624.99, "PBEsol": 624.91}], "agreement": {"margin": 0.1, "all methods": {"on_each_member's_sign": {"agree": 2, "disagree": 0}, "on_each_pair's_order": {"agree": 0, "disagree": 0, "too_close_to_tell": 1}}, "HSE06 against r²SCAN": {"on_each_member's_sign": {"agree": 2, "disagree": 0}, "on_each_pair's_order": {"agree": 0, "disagree": 0, "too_close_to_tell": 1}, "mean_difference": 0.025, "mean_absolute_difference_as_percent_of_the_mean_size": 0.0, "mean_absolute_difference_in_changes_between_members_as_percent_of_their_mean_size": null}, "PBEsol against r²SCAN": {"on_each_member's_sign": {"agree": 2, "disagree": 0}, "on_each_pair's_order": {"agree": 0, "disagree": 0, "too_close_to_tell": 1}, "mean_difference": -0.05, "mean_absolute_difference_as_percent_of_the_mean_size": 0.0, "mean_absolute_difference_in_changes_between_members_as_percent_of_their_mean_size": null}}}, {"quantity": "shift from free SiH2I2's I bonded to Si, in eV", "methods_and_checks": ["Plane-wave PAW DFT in VASP 6.6.1, as the difference of total energies with and without a core hole, corrected on a surface for the hole's periodic images. Each functional takes the same structure, which r²SCAN+rVV10 in our DFT code relaxed, mostly from a learned potential's proposal. Each element's binding energies are tied to one measured line, so the functionals' agreement on their size shows little, and it's their changes between members that test them. The runs have a frozen core, and on our test molecules r²SCAN's 2p shifts of Al, Si, P and S were on average 6 to 7% larger than all-electron PySCF's, by up to 0.6 eV, and some metals' were off by as large a share or more. A small shift whose initial- and final-state parts nearly cancel can be off by a larger one. A member with unlike atoms of an element gives the sort that its note names. Unless the quantity names an element, that atom can be of another element from one member to the next, as the one that binds comes first. Outside metals each face has its own zero, its vacuum level, so a change of binding energy between faces includes that of their potentials, and spectra wouldn't show it as it stands. Members can differ in their site and coverage, and their own records have the known errors."], "members": [{"member": "Si(100)-(2×1), with one Cl on each dimer atom", "note": "3d5/2 of I, bonded to Si of the surface; counted from free SiH2I2's I bonded to Si; its sort is unchecked against measurements", "r²SCAN": -1.64, "HSE06": -1.62, "PBEsol": -1.7}, {"member": "Si₀.₅Ge₀.₅(100)-(2×1), with one Cl on each dimer atom", "note": "3d5/2 of I, bonded to Ge of the surface; counted from free SiH2I2's I bonded to Si; its sort is unchecked against measurements", "r²SCAN": -1.68, "HSE06": -1.65, "PBEsol": -1.74}], "agreement": {"margin": 0.1, "all methods": {"on_each_member's_sign": {"agree": 2, "disagree": 0}, "on_each_pair's_order": {"agree": 0, "disagree": 0, "too_close_to_tell": 1}}, "HSE06 against r²SCAN": {"on_each_member's_sign": {"agree": 2, "disagree": 0}, "on_each_pair's_order": {"agree": 0, "disagree": 0, "too_close_to_tell": 1}, "mean_difference": 0.025, "mean_absolute_difference_as_percent_of_the_mean_size": 1.5, "mean_absolute_difference_in_changes_between_members_as_percent_of_their_mean_size": null}, "PBEsol against r²SCAN": {"on_each_member's_sign": {"agree": 2, "disagree": 0}, "on_each_pair's_order": {"agree": 0, "disagree": 0, "too_close_to_tell": 1}, "mean_difference": -0.06, "mean_absolute_difference_as_percent_of_the_mean_size": 3.6, "mean_absolute_difference_in_changes_between_members_as_percent_of_their_mean_size": null}}}, {"quantity": "shift from the substrate's own line, of a surface atom that the species has changed, in eV", "methods_and_checks": ["Plane-wave PAW DFT in VASP 6.6.1, as the difference of total energies with and without a core hole, corrected on a surface for the hole's periodic images. Each functional takes the same structure, which r²SCAN+rVV10 in our DFT code relaxed, mostly from a learned potential's proposal. Each element's binding energies are tied to one measured line, so the functionals' agreement on their size shows little, and it's their changes between members that test them. The runs have a frozen core, and on our test molecules r²SCAN's 2p shifts of Al, Si, P and S were on average 6 to 7% larger than all-electron PySCF's, by up to 0.6 eV, and some metals' were off by as large a share or more. A small shift whose initial- and final-state parts nearly cancel can be off by a larger one. A member with unlike atoms of an element gives the sort that its note names. Unless the quantity names an element, that atom can be of another element from one member to the next, as the one that binds comes first. Outside metals each face has its own zero, its vacuum level, so a change of binding energy between faces includes that of their potentials, and spectra wouldn't show it as it stands. Members can differ in their site and coverage, and their own records have the known errors."], "members": [{"member": "Si(100)-(2×1), with one Cl on each dimer atom", "note": "2p3/2 of surface Si bonded to 3 Si, and to I of the species; its sort is unchecked against measurements", "r²SCAN": 0.61, "HSE06": 0.62, "PBEsol": 0.54}, {"member": "Si₀.₅Ge₀.₅(100)-(2×1), with one Cl on each dimer atom", "note": "3d5/2 of surface Ge bonded to 2 Si and Ge, and to I of the species; its sort is unchecked against measurements", "r²SCAN": 0.36, "HSE06": 0.39, "PBEsol": 0.32}], "agreement": {"margin": 0.1, "all methods": {"on_each_member's_sign": {"agree": 2, "disagree": 0}, "on_each_pair's_order": {"agree": 1, "disagree": 0}}, "HSE06 against r²SCAN": {"on_each_member's_sign": {"agree": 2, "disagree": 0}, "on_each_pair's_order": {"agree": 1, "disagree": 0}, "mean_difference": 0.02, "mean_absolute_difference_as_percent_of_the_mean_size": 4.1, "mean_absolute_difference_in_changes_between_members_as_percent_of_their_mean_size": 8.0}, "PBEsol against r²SCAN": {"on_each_member's_sign": {"agree": 2, "disagree": 0}, "on_each_pair's_order": {"agree": 1, "disagree": 0}, "mean_difference": -0.055, "mean_absolute_difference_as_percent_of_the_mean_size": 11.3, "mean_absolute_difference_in_changes_between_members_as_percent_of_their_mean_size": 12.0}}}]}